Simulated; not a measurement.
{"formula": "H2TeO4", "space_group": "P2_1/c", "property": "relaxed structure and formation energy", "method": {"name": "r²SCAN+rVV10", "program": "our DFT code", "known_error": "On layered crystals in our tests, it missed measured formation enthalpies by 0.08 eV per atom and volumes by 1.9% on average. Its competing phases and elements may have used any of our builds. Put on one zero, their energies agreed within 0.13 meV per atom in nine of ten, but about one magnetic run in fifty ended in another state."}, "notes": ["A learned potential took the relaxation's first steps, and DFT finished it. No distortion of lower symmetry was looked for, except any that an order of spins or orbitals brings, so the crystal may be unstable against one.", "The values with spin–orbit coupling rest on a further run, with no atom moved. All the others leave it out. In our tests on six compounds, our DFT code and VASP differed by 0.01 eV per atom on average in the coupling's effect on the formation energy.", "The hull is built from a list of measured and predicted phases of these elements, in the same method. Most of those were relaxed by a learned potential and then loosely by DFT, which in a few left the potential's cell as it was.", "The formation energy leaves out zero-point energy, which matters with so much hydrogen.", "A label such as O1 counts that element's sites, in the structure's order.", "The relaxed crystal is itself among the listed phases, one from the Materials Project.", "The gap in r²SCAN+rVV10 is typically 20 to 30% too narrow, by our tests."], "structure": {"cell": {"a": 5.842, "b": 4.847, "c": 5.222, "beta": 116.84}, "sites": [["H", "4e", 0.3984, 0.2407, 0.3054], ["Te", "2a", 0, 0, 0], ["O", "4e", 0.1131, 0.6846, 0.8624], ["O", "4e", 0.3419, 0.1346, 0.1273]], "relaxed_in": "r²SCAN+rVV10", "before_relaxation": {"source": "a calculated one from the Open Quantum Materials Database", "space_group": "P2_1/c", "cell": {"a": 5.803, "b": 4.848, "c": 5.245, "beta": 116.56}, "sites": [["H", "4e", 0.4, 0.2456, 0.3033], ["Te", "2a", 0, 0, 0], ["O", "4e", 0.1201, 0.6799, 0.868], ["O", "4e", 0.3454, 0.14, 0.123]]}}, "values": {"formation_energy_eV_per_atom": -1.052, "energy_above_hull_meV_per_atom": 0, "cohesive_energy_eV_per_atom": 3.71, "band_gap_eV": 2.65, "gap_is_direct": true, "least_direct_gap_eV": 2.65, "density_g_per_cm3": 4.87, "volume_Å3_per_atom": 9.42, "magnetic_order": "none", "formation_energy_with_spin_orbit_eV_per_atom": -1.042, "band_gap_with_spin_orbit_eV": 2.66, "least_direct_gap_with_spin_orbit_eV": 2.66, "dimensions_of_bonding": 2, "is_polar": false, "nearest_neighbours_Å": {"H–O": 0.98, "Te–O": 1.91}, "neighbours": {"H": "1 O at 0.98 Å, facing 1 O at 1.95 Å (O–H···O 150°)", "Te": "6 O (2 at 1.91, 2 at 1.92 and 2 at 1.93 Å) [TeO₆ octahedron, angles 85 to 95°]", "O1": "2 Te at 1.92 and 1.93 Å (135° apart)", "O2": "1 H at 0.98 Å and 1 Te at 1.91 Å"}, "lowest_mixture_of_other_formulas": [{"formula": "H6TeO6", "space_group": "P2_1/c", "share_of_atoms": 0.619, "formation_energy_eV_per_atom": -1.067, "structure_is_from": "the Materials Project"}, {"formula": "TeO3", "space_group": "R-3c", "share_of_atoms": 0.381, "formation_energy_eV_per_atom": -1.014, "structure_is_from": "the Materials Project"}], "energy_above_that_mixture_meV_per_atom": -5}, "notes_on_the_results": {"notes": ["Through its 6 O, Te shares corners with 4 Te (Te–O–Te 135°).", "The strongest bonds, judged by their lengths, form layers, and the shortest contact between those is H–O at 2.36 Å. Between atoms other than H it is O–O at 2.96 Å.", "The formation energy is relative to H₂ molecules, trigonal Te and O₂ molecules.", "Another structure of this formula, one from the Materials Project in space group Pc, lies 7 meV per atom above the crystal.", "No moments survive from a start with parallel spins.", "The band gap is direct, at Γ."]}, "run_times": {"relaxation_and_ground_state": ["The learned potential PET-MAD, first guess at the structure, which DFT may not use (14 atoms): 15 s on 4 vCPUs (AMD EPYC).", "Our DFT code, r²SCAN+rVV10 single point, 2 runs (14 atoms): 6 s (48 k-points) and 12 s (72 k-points, spin-polarised) on 4 vCPUs (AMD EPYC).", "Our DFT code, r²SCAN+rVV10 relaxation, 2 runs (14 atoms): 6 s (308 k-points, 2 steps) and 10 s (72 k-points, 10 steps) on 16 vCPUs (AMD EPYC).", "Our DFT code, r²SCAN+rVV10 single point with band energies (14 atoms, 72 k-points, bands at 162 k-points): 4 s on 16 vCPUs (AMD EPYC).", "Our DFT code, r²SCAN+rVV10 single point with band energies (14 atoms, 72 k-points, bands at 5 k-points): 6 s on 4 vCPUs (AMD EPYC).", "Our DFT code, r²SCAN+rVV10+SOC single point with band energies (14 atoms, 48 k-points, bands at 12 k-points): 6 s on 16 vCPUs (AMD EPYC).", "Together these used 9.5 vCPU-minutes."]}}